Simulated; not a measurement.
{"formula": "MgNH", "space_group": "P6/m", "property": "point defect", "of": {"defect": "C on N's site", "site": ["N", "6k", 0.0756, 0.3459, 0.5]}, "method": {"name": "r²SCAN supercell at one k-point, searched from several starting structures in PBEsol, corrected for its size, and set against HSE06's band edges", "program": "VASP 6.6.1, with our DFT code for the band edges and the permittivity, and pydefect 0.10.1 for the correction", "known_error": "Twenty-four acceptors' levels were 0.26 eV from measured ones on average, and mostly too deep; formation energies were 0.5 eV off for Schottky and Frenkel pairs, nearly all in halides, and a like calculation of neutral oxygen vacancies was 0.8 eV off."}, "notes": ["Charges from +3 to −1 were calculated, in a supercell of 108 atoms whose images lie 11.0 Å apart. There, at one mean-value k-point, away from Γ, VASP relaxed 19 defect structures with PBEsol, and then, with r²SCAN, the best at each charge that the defect held. A relaxation stops, often at its first step in the second functional, once it is predicted to gain under 4 meV more in the first or 8 meV in the second, and that gain is counted. One that runs out of steps may have up to 50 meV left. The size correction (after Kumagai and Oba) uses a static permittivity of 5.3 to 7.4 by axis.", "The remaining notes are on the crystal's structure and ground state.", "A real form can lie above another if it is made at high pressure or temperature. DFT can also misrank two forms, as r²SCAN puts rutile above anatase, and hcp Co above bcc.", "The gap in r²SCAN is typically 20 to 30% too narrow, by our tests."], "caution": "Some of these results are doubtful; see the notes after them.", "values": {"host_band_gap_eV": 3.51, "stable_charges": [3, 2, 0, -1], "transition_levels": [{"charges": "+3/+2", "above_valence_band_eV": 0.2, "below_conduction_band_eV": 3.31}, {"charges": "+2/0", "above_valence_band_eV": 1.51, "below_conduction_band_eV": 2.0}, {"charges": "0/-1", "above_valence_band_eV": 2.6, "below_conduction_band_eV": 0.91}], "formation_energy_with_fermi_level_at_valence_band_top_eV": {"+3": -0.23, "+2": -0.03, "+1": 1.96, "0": 2.99, "-1": 5.58}, "formation_energy_with_fermi_level_in_mid_gap_eV": 2.99, "growth_for_these_energies": {"chemical_potentials_from_elements_at_0_K_eV": {"C": -0.1, "N": -1.03}, "in_equilibrium_with": ["N₂ gas at 1000 K and 1 bar", "solid Mg₃N₂ from the Materials Project", "solid MgCN₂ from the Materials Project"]}, "unpaired_electrons": {"+3": 0, "+2": 1, "0": 1, "-1": 0}, "capture_of_a_carrier": {"charge_before": -1, "captures": "hole", "zero_phonon_line_eV": 2.6, "relaxation_energy_eV": 0.83, "mean_phonon_energy_meV": 71, "huang_rhys_factor": 11.6, "classical_barrier_to_nonradiative_capture_eV": 0.95, "emission_peak_if_radiative_eV": 1.77, "emission_width_at_300_K_eV": 0.61}}, "structure": {"cell": {"a": 11.551, "c": 3.683}, "sites": [["Mg", "6j", 0.0709, 0.4269, 0], ["Mg", "6k", 0.1342, 0.7181, 0.5], ["N", "6j", 0.1376, 0.632, 0], ["N", "6k", 0.0756, 0.3459, 0.5], ["H", "6j", 0.2377, 0.6649, 0], ["H", "6k", 0.0571, 0.2493, 0.5]], "relaxed_in": "r²SCAN", "starting_structure": "a measured one from the Crystallography Open Database"}, "ground_state": {"method": "r²SCAN", "program": "our DFT code", "energy_above_hull_meV_per_atom": 6, "magnetic_order": "none"}, "notes_on_the_results": {"notes": ["Aligned by the mean electrostatic potential, HSE06's valence-band top lies 0.62 eV below r²SCAN's, and its conduction-band bottom 0.13 eV above r²SCAN's, whose gap is 2.76 eV with the supercell's settings. Unless it is said below, a deep level stays put while those edges move, so its depth changes by that edge's shift.", "The level (+2/0) takes more than one electron at once (negative U), and there the charge +1 lies 0.48 eV higher.", "At a charge of −1, it has 1 H at 1.12 Å, where N had 1 H at 1.03 Å. At a charge of 0, with one unpaired electron and 70% of the atoms' spin on one C, it has 1 H at 1.11 Å, where N had 1 H at 1.03 Å. At a charge of +2, with one unpaired electron and 75% of the atoms' spin on one N and one C, it has 1 H at 1.11 Å and 1 N at 1.24 Å, where N had 1 H at 1.03 Å, and lies 1.1 Å off the site, and one N atom has moved 3.4 Å towards the defect's site. At a charge of +3, it has 1 H at 1.11 Å and 1 N at 1.32 Å, where N had 1 H at 1.03 Å, and lies 1.8 Å off the site, and one H atom has moved 1.9 Å off its site.", "By these energies the crystal can't form from H₂ and N₂ at 1000 K and 1 bar (−0.71 eV for H and −1.03 eV for N), so the growth that needs the least of those gases is taken, whether or not it is the best.", "At a charge of −1 the defect can capture a hole from the valence-band top, which frees 2.60 eV. The atoms then move, by 1.6 amu^½ Å in mass-weighted distance, and give 0.83 eV to phonons, so the emission peaks at 1.77 eV. Of that relaxation, 0.33 eV is the correction for the cell's size, mostly for the ions' polarisation beyond it. The motion and its forces are only those within the cell. By the forces that set off that motion, the phonons' mean energy is 71 meV, and so the Huang–Rhys factor is 12. That makes the band 0.57 eV wide at half its height in the cold, and 0.61 eV at 300 K. The two states' parabolas cross 0.95 eV up, which is the classical barrier to capture without light. Any error in HSE06's gap passes into these energies. Stiff modes rule the phonons' mean energy, so the Huang–Rhys factor is a lower bound. The hole is taken from its band's edge, though by this method it first traps itself in this crystal, by 0.41 eV, which would lower the zero-phonon line by as much. In our tests in GaN, this method's emission peaks were 0.15 to 0.9 eV too low.", "It didn't settle on every site, so a lower one may have been missed. That near the valence-band top, and at so high a charge, (+3/+2) may not lie in the gap at all, given the error of the correction for the cell's size.", "With the Fermi level less than 0.08 eV above the valence-band top its energy is below zero, so it would form until it had pushed the Fermi level back.", "The size correction reaches 1.9 eV, so the energy at a charge of +3 is less sure. The level (+3/+2) lies inside r²SCAN's own valence band, and would leave the gap if it moved with that edge to HSE06's. By this method, the last hole at a charge of +3 is bound hardly more deeply, if at all, than one that traps itself in the perfect crystal, which gains 0.41 eV with its self-interaction avoided. So it may belong or pass to the host, and that charge may not be stable. Only the nearest neighbours are listed, so longer bonds may be left out. HSE06 often makes so wide a gap too narrow, by a few tenths of an eV or, in the widest, by over 2 eV, so levels may lie further from one edge or both than is given, and one just inside the true gap may be missed. The edges' error also passes into the formation energies of charged states, and of those with a shallow or localised carrier.", "The remaining notes are on the crystal's structure and ground state.", "The crystal lies 6 meV per atom above another structure of this formula, one from our own calculations in space group Pnma."]}, "run_times": {"this_property": ["Our DFT code, r²SCAN single point (36 atoms, 24 k-points): 11 s on 4 vCPUs (Intel Xeon).", "Our DFT code, HSE06 single point with band energies (36 atoms, 24 k-points, bands at 4 k-points): 2.4 min on 16 vCPUs (Intel Xeon).", "Our DFT code, r²SCAN single point with band energies (36 atoms, 72 k-points, bands at 4 k-points): 7 s on 16 vCPUs (AMD EPYC).", "Our DFT code, r²SCAN DFPT Γ-point phonons, permittivity and Born charges with their ground state (36 atoms, 72 k-points, further k-points of its own for the field's response): 1.7 min on 16 vCPUs (AMD EPYC).", "pydefect, finite-size charge corrections, 26 runs: 2 to 3 s each on 4 vCPUs (AMD EPYC), summing to 65 s.", "Its runs, timed or not, include those on the perfect crystal, and any on an element, but not those behind its hull of competing phases."]}}